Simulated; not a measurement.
{"formula": "Na2H2P2O7·6H2O", "space_group": "C2/c", "property": "band gap", "method": {"name": "HSE06, without phonons or spin–orbit coupling, but for the values that name the coupling", "program": "dft"}, "values": {"band_gap_eV": 7.32, "gap_type": "direct", "valence_top_at": "Γ", "conduction_bottom_at": "Γ", "least_direct_gap_eV": 7.32, "band_gap_with_spin_orbit_eV": 7.32}, "structure": {"cell": {"a": 13.878, "b": 6.814, "c": 13.16, "beta": 117.34}, "sites": [["Na", "8f", 0.2369, 0.3805, 0.2306], ["H", "8f", -0.0029, 0.4873, 0.8861], ["H", "8f", 0.0304, 0.1866, 0.6564], ["H", "8f", 0.0564, 0.3312, 0.98], ["H", "8f", 0.1599, 0.3804, 0.8776], ["H", "8f", 0.1782, 0.2684, 0.5554], ["H", "8f", 0.2126, 0.123, 0.4024], ["H", "8f", 0.217, 0.0718, 0.0674], ["P", "8f", 0.003, 0.1314, 0.1394], ["O", "4e", 0, 0.2258, 0.25], ["O", "8f", 0.0379, 0.3638, 0.8997], ["O", "8f", 0.0622, 0.285, 0.1077], ["O", "8f", 0.074, 0.0586, 0.6848], ["O", "8f", 0.1107, 0.0826, 0.4477], ["O", "8f", 0.2223, 0.3834, 0.862], ["O", "8f", 0.2291, 0.3506, 0.618]], "relaxed_in": "r²SCAN+rVV10", "starting_structure": "a measured one from the Crystallography Open Database"}, "ground_state": {"method": "r²SCAN+rVV10", "program": "dft", "energy_above_hull_meV_per_atom": 3, "band_gap_eV": 6.02, "magnetic_order": "none"}, "notes_on_the_results": {"notes": ["Spin–orbit coupling doesn't change the gap in r²SCAN on this structure, and so is taken not to change HSE06's."], "on_the_method": {"known_error": "In our tests on 19 crystals other than halides to which it gave over 6 eV, HSE06 missed the measured gap, mostly an edge of absorption, by 0.65 eV on average, and was usually too narrow."}}, "run_times": {"this_property": ["HSE06 single point with band energies (62 atoms, 15 k-points, bands at 6 k-points): 58 s on 16 vCPUs (AMD EPYC).", "r²SCAN single point, 2 runs (62 atoms): 8 s (25 k-points) and 14 s (81 k-points) on 16 vCPUs (AMD EPYC).", "r²SCAN single point with band energies, 2 runs (62 atoms, 25 k-points): 12 s (bands at 5 k-points) and 31 s (bands at 54 k-points) on 16 vCPUs (AMD EPYC).", "r²SCAN+SOC single point with band energies (62 atoms, 25 k-points, with a search for the band edges over many further k-points): 38 s on 16 vCPUs (AMD EPYC).", "Together these used 43 vCPU-minutes.", "Of these, the runs added for a study of the band edges with spin–orbit coupling (methods run: r²SCAN, r²SCAN+SOC) used 27 vCPU-minutes.", "A calculation may also rest on runs that weren't added for it."]}}